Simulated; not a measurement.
{"formula": "C12OBr10", "space_group": "P-1", "property": "spin–orbit splittings at the band edges", "method": {"name": "r²SCAN with spin–orbit coupling", "program": "dft", "known_error": "In our tests on 11 semiconductors with no atom heavier than tellurium, r²SCAN's split-off energies were typically 5% under the measured ones (in Carrier and Wei, arXiv:cond-mat/0403409), while its gaps are usually too narrow, and its spin splittings have had only one test against measurement (Sakano et al., arXiv:1205.3005)."}, "notes": ["The bands, and so the gap, were made self-consistent with spin–orbit coupling, with no atom moved.", "The crystal has an inversion, which with time reversal keeps every level twofold, so no band's spins are split.", "Coordinates of k are in the reciprocal axes of the conventional cell.", "The remaining notes are on the crystal's structure and ground state.", "In a crystal of molecules, the gap in r²SCAN+rVV10 was typically 35 to 45% narrower than by G₀W₀ in our tests."], "values": {"r²SCAN_gap_without_the_coupling_eV": 2.62, "r²SCAN_gap_with_the_coupling_eV": 2.61, "valence_top_at": "zone-boundary point k = (0.5, 0, 0.5)", "conduction_bottom_at": "Γ", "valence_spin_splitting_meV": 0, "valence_spin_splitting_coefficient_α_eV_Å": 0, "conduction_spin_splitting_meV": 0, "conduction_spin_splitting_coefficient_α_eV_Å": 0}, "structure": {"cell": {"a": 8.23, "b": 8.922, "c": 14.31, "alpha": 80.16, "beta": 84.18, "gamma": 63.39}, "sites": [["C", "2i", 0.0063, 0.257, 0.3905], ["C", "2i", 0.0297, 0.6358, 0.1427], ["C", "2i", 0.0365, 0.3587, 0.182], ["C", "2i", 0.0415, 0.2069, 0.4874], ["C", "2i", 0.1125, 0.5891, 0.875], ["C", "2i", 0.1133, 0.4681, 0.1869], ["C", "2i", 0.1277, 0.3086, 0.9088], ["C", "2i", 0.1275, 0.1606, 0.3242], ["C", "2i", 0.1903, 0.0552, 0.5185], ["C", "2i", 0.1968, 0.4223, 0.9191], ["C", "2i", 0.2769, 0.0092, 0.3555], ["C", "2i", 0.3077, 0.9553, 0.4522], ["O", "2i", 0.105, 0.1967, 0.2282], ["Br", "2i", 0.1118, 0.6555, 0.4233], ["Br", "2i", 0.128, 0.7846, 0.1543], ["Br", "2i", 0.2002, 0.7478, 0.8826], ["Br", "2i", 0.2093, 0.5509, 0.6479], ["Br", "2i", 0.232, 0.9855, 0.649], ["Br", "2i", 0.2476, 0.0818, 0.9656], ["Br", "2i", 0.3298, 0.3844, 0.2531], ["Br", "2i", 0.4076, 0.3517, 0.9878], ["Br", "2i", 0.4328, 0.8843, 0.2624], ["Br", "2i", 0.4914, 0.2485, 0.5073]], "relaxed_in": "r²SCAN+rVV10", "starting_structure": "a measured one from the Crystallography Open Database"}, "ground_state": {"method": "r²SCAN+rVV10", "program": "dft", "energy_above_hull_meV_per_atom": 264, "magnetic_order": "none"}, "notes_on_the_results": {"notes": ["Without the coupling, neither edge is a threefold level that lies clear of the other bands, so no split-off energy is given."]}, "run_times": {"this_property": ["r²SCAN single point, 2 runs (46 atoms): 6 s (12 k-points) and 20 s (60 k-points) on 16 vCPUs (AMD EPYC).", "r²SCAN single point with band energies, 4 runs (46 atoms, 12 k-points): from 13 s (bands at 30 k-points) to 33 s (bands at 44 k-points) on 16 vCPUs, summing to 1.8 min.", "r²SCAN+SOC single point with band energies (46 atoms, 12 k-points, with a search for the band edges over many further k-points): 21 s on 16 vCPUs (AMD EPYC).", "Together these used 42 vCPU-minutes."]}}